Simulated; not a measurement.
{"material": "amorphous Si₀.₆Er₀.₄O₁.₈ on monolayer MoS₂", "family": "amorphous insulators on monolayer channels", "design": {"channel": "MoS2", "host": "Si", "guest": "Er", "share": 0.4, "nitrogen": 0}, "what": "one periodic stack of amorphous Si₀.₆Er₀.₄O₁.₈ and monolayer MoS₂, with two interfaces", "formula": "Er18Mo12H8O85S24Si27", "method": "A stack is periodic, with one perfect trigonal prismatic sheet of 12 formula units between the two faces of a film of the insulator. The film was melted and quenched alone by the learned potential PET-MAD, with every mass set to 25 u, and four hydrogens on each face, which extra anions balance (two H₂O in an oxide). Restraints kept it within 21 Å, the anions apart, and each hydrogen on an anion near its face. That potential, with D3's dispersion, laid the sheet on the film and set the stack's height. Then r²SCAN+rVV10 relaxed its atoms for up to about eight steps at Γ, and r²SCAN at one other k-point lined up the sheet and the film's middle by the potentials at their atoms. The insulator's edges are medians over 6 cells of the glass alone, which PET-MAD quenched and r²SCAN relaxed. They are from PBE0 with 1/ε∞ of exact exchange, in one snapshot of PET-MAD's zero-point and 300 K vibrations. The sheet is cut from the 2H crystal, as r²SCAN+rVV10 relaxes that. Its edges are the free sheet's in HSE06, each moved as spin–orbit coupling moves r²SCAN's. The code is our DFT code, but for the crystal, the spin–orbit shifts and the glass's ε∞, which are VASP's.", "check_against_measurements": {"summary": "This method failed its check, against 20 barriers for holes by photoemission on MoS₂ and WS₂ of one or more layers. A change of insulator was 1.31 eV off (root mean square), where 0.5 was allowed and predicting no change gives 1.28. The values were 1.0 eV off, and the worst, one each of TiO₂ and ZnO, 2.5 eV. Three changes of channel on silica were 0.95 eV off, against 0.57. Six conduction edges by internal photoemission were from 0.4 eV too low to 1.4 eV too high. These figures are from before hydrogen was tethered to the anions in the melt. The channel's gap, which the barrier for electrons subtracts, is unchecked, as are the density, the permittivity and the bonds.", "properties": {}}, "known_limit": "Where our DFT code holds a lanthanide's 4f shell in the core, it uses pslibrary's PAW files with an added f projector. That projector was set by agreement with VASP, so a repeat in VASP isn't wholly independent.", "caveats": ["The barriers rest on the dipoles of the film's faces, which the potential and the assumed amount of hydrogen set, and the standard errors leave that out. The potential feels no long-range field, and nothing keeps a film unpolarised. So a stack's barriers are for the film's middle, between faces whose own can differ by 2 eV. An insulator that is grown on a sheet may meet it quite differently, and its screening of the sheet's gap isn't included.", "A stack has a gap if r²SCAN gives it over 0.3 eV at its one k-point. The others are averaged in, and the mean is unsound if they are the majority.", "The learned potential treated Er as Y. DFT has Er with its 4f shell in the core, so the edges leave out any 4f levels.", "By our own rule, a cell is partly crystallised if its cations' strongest Bragg peak is over half a perfect crystal's. Glassy ones have 0.15 to 0.4 of it, and some lie between.", "The hybrid's gaps of these glasses can miss those of real films by about 2 eV either way. Silica's is 9.9 eV against a measured 8.9 (Afanas'ev and Stesmans, 2000).", "The quick quench leaves defects in some films, such as molecules of water, or silicon with under four anions."], "against_photoemission": "This very pair wasn't compared. In the check's SiO₂ on monolayer MoS₂, the insulator's conduction edge over the channel's valence edge is 1.41 eV above one group's measured value. In the check's SiO₂ on multilayer MoS₂, the insulator's conduction edge over the channel's valence edge is 0.97 eV above one group's measured value. This design may miss by another amount.", "this_stack": {"electron_barrier_ev": 2.647, "hole_barrier_ev": 2.744, "r2scan_gap_at_one_k_point_ev": 2.116}, "mean_of_all_stacks": {"electron_barrier_ev": 2.785, "hole_barrier_ev": 2.605, "percent_with_a_gap": 100.0}, "partly_crystallised": false, "strongest_bragg_peak_of_the_cations": 0.151, "closest_pair_across_without_hydrogen": {"atoms": "S–O", "angstrom": 3.18}, "hydrogens_on_no_anion": 0, "oxygens_with_two_or_more_hydrogens": 0, "silicons_with_under_four_anions": 1, "quench_ps": 14.4, "structure_from_learned_potential": {"lattice_angstrom": [[11.0, 0.0, 0.0], [-5.5, 9.526, 0.0], [0.0, 0.0, 26.729]], "sites_fractional": [["Mo", 0.1533, 0.6514, 0.0562], ["S", 0.8181, 0.3174, 0.998], ["S", 0.8182, 0.3177, 0.1143], ["Mo", 0.3178, 0.9836, 0.0553], ["S", 0.9854, 0.6508, 0.9982], ["S", 0.985, 0.6521, 0.1131], ["Mo", 0.1528, 0.1516, 0.0561], ["S", 0.817, 0.8175, 0.9979], ["S", 0.8193, 0.8189, 0.1145], ["Mo", 0.32, 0.485, 0.0573], ["S", 0.985, 0.1515, 0.9981], ["S", 0.9853, 0.1514, 0.1134], ["Mo", 0.4854, 0.8174, 0.0571], ["S", 0.1538, 0.4847, 0.9984], ["S", 0.1516, 0.4849, 0.1148], ["Mo", 0.4855, 0.3179, 0.0568], ["S", 0.1516, 0.9855, 0.9973], ["S", 0.152, 0.9844, 0.1136], ["Mo", 0.6521, 0.6515, 0.0568], ["S", 0.3206, 0.3195, 0.9991], ["S", 0.3183, 0.317, 0.1152], ["Mo", 0.8172, 0.9838, 0.0562], ["S", 0.4857, 0.6514, 0.9989], ["S", 0.4868, 0.6521, 0.1153], ["Mo", 0.6513, 0.1502, 0.0562], ["S", 0.3199, 0.8169, 0.998], ["S", 0.3182, 0.8188, 0.1144], ["Mo", 0.8173, 0.4833, 0.0561], ["S", 0.4858, 0.1521, 0.9979], ["S", 0.4829, 0.1487, 0.1136], ["Mo", 0.9849, 0.8193, 0.0556], ["S", 0.6513, 0.4847, 0.9985], ["S", 0.6525, 0.485, 0.1149], ["Mo", 0.9852, 0.3183, 0.056], ["S", 0.6498, 0.9828, 0.9986], ["S", 0.6521, 0.985, 0.1148], ["O", 0.2183, 0.3115, 0.8937], ["O", 0.5677, 0.8209, 0.3612], ["O", 0.7215, 0.3188, 0.5658], ["Si", 0.9865, 0.6867, 0.2616], ["O", 0.2222, 0.3599, 0.6563], ["Si", 0.0096, 0.7098, 0.5774], ["O", 0.8889, 0.6191, 0.6215], ["O", 0.5695, 0.3507, 0.3854], ["Si", 0.6043, 0.7969, 0.4167], ["Si", 0.0263, 0.0127, 0.5739], ["Si", 0.2395, 0.265, 0.8385], ["O", 0.5756, 0.6409, 0.2631], ["O", 0.9765, 0.3036, 0.3193], ["O", 0.8741, 0.2308, 0.5198], ["Er", 0.1094, 0.0027, 0.3774], ["Si", 0.5935, 0.4114, 0.7241], ["O", 0.4472, 0.1986, 0.623], ["O", 0.1699, 0.1351, 0.5494], ["Er", 0.7295, 0.8311, 0.7602], ["O", 0.1628, 0.4135, 0.3885], ["O", 0.7138, 0.456, 0.7658], ["O", 0.6468, 0.9407, 0.4489], ["O", 0.3923, 0.4643, 0.3279], ["Si", 0.4565, 0.1238, 0.2518], ["Si", 0.1455, 0.0096, 0.2423], ["Si", 0.7495, 0.1856, 0.5602], ["Si", 0.6339, 0.4029, 0.4415], ["O", 0.6698, 0.2931, 0.4678], ["Si", 0.3831, 0.1373, 0.6772], ["O", 0.2569, 0.3175, 0.4752], ["O", 0.4455, 0.4521, 0.571], ["O", 0.5294, 0.4328, 0.4734], ["O", 0.1552, 0.7276, 0.6003], ["Er", 0.4094, 0.8564, 0.3295], ["Si", 0.4305, 0.524, 0.7781], ["O", 0.3544, 0.9861, 0.6928], ["O", 0.9971, 0.9728, 0.7575], ["O", 0.5883, 0.2346, 0.2171], ["Si", 0.0926, 0.7075, 0.3689], ["O", 0.0402, 0.0416, 0.2117], ["Si", 0.1648, 0.5489, 0.4168], ["O", 0.3741, 0.8575, 0.5117], ["Er", 0.8776, 0.0654, 0.4678], ["Er", 0.4444, 0.8577, 0.698], ["O", 0.4827, 0.0973, 0.8363], ["O", 0.0183, 0.5593, 0.4071], ["Er", 0.1081, 0.4485, 0.7173], ["O", 0.7797, 0.1526, 0.6161], ["O", 0.2816, 0.5747, 0.5824], ["O", 0.8429, 0.7316, 0.7045], ["O", 0.678, 0.4685, 0.67], ["O", 0.0221, 0.0744, 0.6299], ["O", 0.1261, 0.0571, 0.2985], ["O", 0.3822, 0.3866, 0.814], ["O", 0.8039, 0.8751, 0.2923], ["O", 0.9901, 0.2725, 0.2243], ["Er", 0.7113, 0.9028, 0.6134], ["Er", 0.4269, 0.5418, 0.6372], ["O", 0.3158, 0.1839, 0.3848], ["O", 0.1014, 0.2273, 0.8058], ["O", 0.6343, 0.8426, 0.6884], ["O", 0.9982, 0.5688, 0.7618], ["Si", 0.8005, 0.6852, 0.3974], ["O", 0.026, 0.865, 0.5776], ["O", 0.8313, 0.063, 0.7804], ["O", 0.038, 0.6331, 0.3115], ["Er", 0.0138, 0.7829, 0.764], ["O", 0.3603, 0.1385, 0.4919], ["O", 0.0833, 0.047, 0.4588], ["O", 0.2385, 0.142, 0.688], ["O", 0.4893, 0.8907, 0.6144], ["O", 0.0997, 0.8414, 0.2443], ["Er", 0.1051, 0.4693, 0.2655], ["Si", 0.7275, 0.7091, 0.291], ["O", 0.4596, 0.9845, 0.2646], ["Si", 0.1349, 0.195, 0.6686], ["O", 0.3024, 0.4498, 0.2356], ["O", 0.2768, 0.646, 0.6723], ["O", 0.1717, 0.5314, 0.4754], ["O", 0.039, 0.4715, 0.6378], ["Si", 0.4121, 0.5586, 0.2808], ["O", 0.5563, 0.6625, 0.8002], ["Si", 0.458, 0.1938, 0.3621], ["O", 0.4845, 0.0702, 0.3823], ["Er", 0.4978, 0.0408, 0.4636], ["O", 0.8504, 0.337, 0.7201], ["O", 0.2969, 0.5314, 0.7593], ["O", 0.4791, 0.644, 0.4374], ["O", 0.4673, 0.2108, 0.3028], ["O", 0.7081, 0.636, 0.3468], ["O", 0.5478, 0.9056, 0.7774], ["O", 0.9613, 0.6153, 0.5286], ["O", 0.9885, 0.1188, 0.3735], ["O", 0.9971, 0.5723, 0.2234], ["O", 0.7617, 0.7977, 0.4231], ["O", 0.2255, 0.8936, 0.7986], ["Er", 0.3827, 0.4128, 0.4034], ["O", 0.2491, 0.6879, 0.3826], ["Si", 0.2212, 0.1596, 0.4904], ["Si", 0.8468, 0.4235, 0.77], ["O", 0.3094, 0.0939, 0.2247], ["O", 0.4987, 0.4881, 0.7258], ["Si", 0.7764, 0.6414, 0.6551], ["O", 0.4979, 0.2445, 0.7201], ["O", 0.8294, 0.6585, 0.2628], ["O", 0.5525, 0.7746, 0.5475], ["O", 0.0348, 0.2032, 0.7137], ["O", 0.6793, 0.6818, 0.6233], ["O", 0.6102, 0.0476, 0.5377], ["O", 0.3292, 0.6471, 0.2844], ["Si", 0.9908, 0.1119, 0.7668], ["O", 0.743, 0.0523, 0.8935], ["O", 0.9105, 0.2654, 0.4244], ["Si", 0.002, 0.2726, 0.3765], ["Er", 0.6908, 0.1106, 0.827], ["Er", 0.9158, 0.4346, 0.4834], ["O", 0.8822, 0.983, 0.5471], ["O", 0.7766, 0.5538, 0.4325], ["Si", 0.3267, 0.0381, 0.823], ["Si", 0.4842, 0.8758, 0.5539], ["O", 0.826, 0.3341, 0.8188], ["O", 0.2534, 0.1242, 0.841], ["Er", 0.9485, 0.0901, 0.2778], ["Er", 0.8146, 0.3685, 0.6436], ["Er", 0.379, 0.5515, 0.5134], ["O", 0.8455, 0.7468, 0.8128], ["Si", 0.1864, 0.6067, 0.6194], ["O", 0.9678, 0.7587, 0.3844], ["O", 0.2079, 0.8715, 0.3572], ["Er", 0.5027, 0.3006, 0.5512], ["H", 0.3067, 0.3673, 0.2263], ["H", 0.9829, 0.5811, 0.1877], ["H", 0.0123, 0.2508, 0.1918], ["H", 0.6463, 0.1989, 0.2048], ["H", 0.7748, 0.6575, 0.8257], ["H", 0.7589, 0.9784, 0.9043], ["H", 0.1234, 0.2668, 0.906], ["H", 0.4856, 0.8322, 0.8]]}, "structure_after_r2scan": {"lattice_angstrom": [[11.0, 0.0, 0.0], [-5.5, 9.526, 0.0], [0.0, 0.0, 26.729]], "sites_fractional": [["Mo", 0.0782, 0.5512, 0.0532], ["S", 0.7436, 0.2175, 0.9947], ["S", 0.7444, 0.2165, 0.1115], ["Mo", 0.2443, 0.8839, 0.0536], ["S", 0.9105, 0.5509, 0.9952], ["S", 0.911, 0.5506, 0.1117], ["Mo", 0.0776, 0.0508, 0.0539], ["S", 0.7449, 0.7176, 0.9949], ["S", 0.744, 0.7177, 0.1119], ["Mo", 0.2453, 0.3838, 0.0529], ["S", 0.9115, 0.0504, 0.9948], ["S", 0.9101, 0.0509, 0.1118], ["Mo", 0.411, 0.7171, 0.0535], ["S", 0.078, 0.3841, 0.9946], ["S", 0.0783, 0.3839, 0.1108], ["Mo", 0.4112, 0.2172, 0.0536], ["S", 0.0778, 0.8845, 0.9953], ["S", 0.078, 0.8846, 0.1123], ["Mo", 0.5779, 0.5507, 0.0532], ["S", 0.2443, 0.2158, 0.9953], ["S", 0.2449, 0.2181, 0.1121], ["Mo", 0.744, 0.8841, 0.0532], ["S", 0.4117, 0.5511, 0.9947], ["S", 0.4114, 0.5503, 0.1116], ["Mo", 0.5775, 0.0502, 0.0531], ["S", 0.2447, 0.7178, 0.9949], ["S", 0.2444, 0.717, 0.112], ["Mo", 0.7435, 0.3834, 0.0536], ["S", 0.4106, 0.0504, 0.9949], ["S", 0.4115, 0.0504, 0.1119], ["Mo", 0.9112, 0.7182, 0.0537], ["S", 0.5775, 0.3835, 0.9949], ["S", 0.5771, 0.3845, 0.1119], ["Mo", 0.9104, 0.2169, 0.0528], ["S", 0.577, 0.8834, 0.9948], ["S", 0.5776, 0.8839, 0.1118], ["O", 0.2616, 0.3628, 0.8895], ["O", 0.5884, 0.8514, 0.3649], ["O", 0.7306, 0.3425, 0.5668], ["Si", 0.0092, 0.7155, 0.2648], ["O", 0.2353, 0.3829, 0.6562], ["Si", 0.03, 0.7363, 0.5773], ["O", 0.9104, 0.649, 0.622], ["O", 0.5926, 0.3823, 0.3868], ["Si", 0.6269, 0.8272, 0.4202], ["Si", 0.0451, 0.0392, 0.575], ["Si", 0.2605, 0.2851, 0.8381], ["O", 0.6037, 0.683, 0.2682], ["O", 0.0054, 0.3449, 0.3223], ["O", 0.8899, 0.2597, 0.5208], ["Er", 0.1344, 0.0355, 0.3787], ["Si", 0.6093, 0.4295, 0.7194], ["O", 0.4478, 0.2125, 0.6203], ["O", 0.1869, 0.1627, 0.5498], ["Er", 0.7401, 0.8504, 0.7573], ["O", 0.1939, 0.4498, 0.3912], ["O", 0.7284, 0.4773, 0.7617], ["O", 0.6706, 0.9731, 0.4517], ["O", 0.4221, 0.4997, 0.3321], ["Si", 0.4776, 0.1486, 0.2532], ["Si", 0.1684, 0.0373, 0.2444], ["Si", 0.7635, 0.2126, 0.5608], ["Si", 0.6588, 0.4318, 0.4429], ["O", 0.6962, 0.3201, 0.4668], ["Si", 0.3955, 0.155, 0.6759], ["O", 0.2836, 0.35, 0.4772], ["O", 0.462, 0.4768, 0.5725], ["O", 0.5537, 0.4586, 0.4757], ["O", 0.1768, 0.7568, 0.6005], ["Er", 0.4321, 0.8889, 0.3339], ["Si", 0.441, 0.5338, 0.7729], ["O", 0.3656, 0.0029, 0.6911], ["O", 0.0046, 0.9874, 0.7546], ["O", 0.6075, 0.2529, 0.2167], ["Si", 0.1184, 0.741, 0.3727], ["O", 0.0628, 0.0713, 0.2151], ["Si", 0.1923, 0.5825, 0.4204], ["O", 0.3935, 0.889, 0.5096], ["Er", 0.8975, 0.0958, 0.4709], ["Er", 0.462, 0.8813, 0.6951], ["O", 0.4886, 0.1001, 0.8322], ["O", 0.0434, 0.5887, 0.41], ["Er", 0.1206, 0.4698, 0.715], ["O", 0.7952, 0.1804, 0.6165], ["O", 0.3042, 0.6028, 0.5834], ["O", 0.8469, 0.7465, 0.7052], ["O", 0.6938, 0.4891, 0.6653], ["O", 0.0436, 0.097, 0.6318], ["O", 0.1543, 0.0875, 0.3008], ["O", 0.3967, 0.392, 0.8059], ["O", 0.84, 0.9123, 0.2982], ["O", 0.0318, 0.3092, 0.2288], ["Er", 0.7216, 0.9228, 0.611], ["Er", 0.4393, 0.5618, 0.6381], ["O", 0.339, 0.2159, 0.3857], ["O", 0.1116, 0.2311, 0.8102], ["O", 0.651, 0.8672, 0.6857], ["O", 0.01, 0.5882, 0.7615], ["Si", 0.8267, 0.7187, 0.4015], ["O", 0.0445, 0.8907, 0.5755], ["O", 0.843, 0.0792, 0.7802], ["O", 0.0636, 0.6669, 0.3152], ["Er", 0.0136, 0.7955, 0.7653], ["O", 0.3799, 0.1668, 0.4926], ["O", 0.1025, 0.0815, 0.4588], ["O", 0.2592, 0.1703, 0.6916], ["O", 0.5049, 0.9151, 0.6132], ["O", 0.1223, 0.8692, 0.2468], ["Er", 0.134, 0.5042, 0.2695], ["Si", 0.7565, 0.746, 0.2954], ["O", 0.4788, 0.0097, 0.2685], ["Si", 0.1532, 0.219, 0.6708], ["O", 0.3313, 0.491, 0.2404], ["O", 0.2945, 0.6706, 0.673], ["O", 0.1958, 0.5595, 0.4789], ["O", 0.0582, 0.4991, 0.6363], ["Si", 0.4403, 0.5975, 0.2862], ["O", 0.5675, 0.6745, 0.7935], ["Si", 0.4814, 0.2257, 0.3627], ["O", 0.5077, 0.1019, 0.3837], ["Er", 0.5204, 0.0742, 0.4642], ["O", 0.8686, 0.361, 0.7165], ["O", 0.3034, 0.5372, 0.7571], ["O", 0.5032, 0.6722, 0.4406], ["O", 0.4934, 0.2421, 0.3033], ["O", 0.7355, 0.6703, 0.3507], ["O", 0.5614, 0.9208, 0.7736], ["O", 0.9816, 0.6356, 0.5299], ["O", 0.0238, 0.1573, 0.3707], ["O", 0.0187, 0.598, 0.2276], ["O", 0.7855, 0.8298, 0.427], ["O", 0.2184, 0.9092, 0.8014], ["Er", 0.4089, 0.443, 0.4065], ["O", 0.2753, 0.7258, 0.3883], ["Si", 0.2413, 0.1894, 0.4911], ["Si", 0.859, 0.4411, 0.7674], ["O", 0.3311, 0.1192, 0.2263], ["O", 0.5092, 0.5014, 0.7194], ["Si", 0.7902, 0.6646, 0.6536], ["O", 0.5215, 0.2626, 0.7154], ["O", 0.8525, 0.6892, 0.2663], ["O", 0.5684, 0.8013, 0.5463], ["O", 0.0558, 0.2293, 0.7167], ["O", 0.6949, 0.7072, 0.6216], ["O", 0.6267, 0.0744, 0.5377], ["O", 0.3531, 0.6817, 0.291], ["Si", 0.0037, 0.1278, 0.7678], ["O", 0.7252, 0.0513, 0.8901], ["O", 0.9424, 0.2942, 0.427], ["Si", 0.0341, 0.3083, 0.3781], ["Er", 0.6971, 0.1227, 0.8235], ["Er", 0.938, 0.4601, 0.4828], ["O", 0.9003, 0.0122, 0.5488], ["O", 0.8009, 0.5842, 0.4353], ["Si", 0.3315, 0.0498, 0.8252], ["Si", 0.5001, 0.9029, 0.5524], ["O", 0.8307, 0.345, 0.8148], ["O", 0.276, 0.1471, 0.8481], ["Er", 0.9814, 0.1259, 0.2812], ["Er", 0.8365, 0.3989, 0.6414], ["Er", 0.4001, 0.578, 0.5153], ["O", 0.8501, 0.7681, 0.8127], ["Si", 0.207, 0.6349, 0.6194], ["O", 0.995, 0.7931, 0.3895], ["O", 0.233, 0.9056, 0.3601], ["Er", 0.5164, 0.3257, 0.5526], ["H", 0.3356, 0.4088, 0.2308], ["H", 0.9756, 0.5774, 0.1945], ["H", 0.0591, 0.2889, 0.197], ["H", 0.6519, 0.21, 0.1987], ["H", 0.7771, 0.6835, 0.8278], ["H", 0.7754, 0.0112, 0.9056], ["H", 0.1734, 0.3386, 0.9049], ["H", 0.4969, 0.8506, 0.7968]]}, "definitions": "The barrier for holes is the channel's valence edge less the insulator's, and that for electrons is the insulator's conduction edge less the channel's. By our own rule, the glass's valence edge passes over one filled level for every 20 anions, which in oxides usually puts it 0.2 to 0.7 eV under the highest, and with nitrogen can put it further. Its conduction edge passes over up to as many empty levels that are spread over fewer than ten atoms.", "run_times": ["r²SCAN and HSE06 on the channel in our DFT code, 2 runs (3 to 12 atoms): 8 to 30 s each on 16 vCPUs (AMD EPYC, Intel Xeon).", "melt, quench and vibrations of the glass with PET-MAD, 6 runs (112 atoms): 2,034 to 2,403 s each on 4 vCPUs (AMD EPYC).", "r²SCAN relaxation of the glass in our DFT code, 6 runs (112 atoms): 150 to 847 s each on 16 vCPUs (AMD EPYC, Intel Xeon).", "levels of the glass in our DFT code, once with HSE06 and twice with dielectric-dependent PBE0, 6 runs (112 atoms): 226 to 433 s each on 16 vCPUs (AMD EPYC).", "melt and quench of the film with PET-MAD, 16 runs (138 atoms): 1,962 to 2,757 s each on 4 vCPUs (AMD EPYC).", "relaxation of the sheet on the film with PET-MAD and D3, 16 runs (174 atoms): 314 to 803 s each on 4 vCPUs (AMD EPYC, Intel Xeon).", "r²SCAN+rVV10 relaxation of the stack in our DFT code, 16 runs (174 atoms): 73 to 427 s each on 16 vCPUs (AMD EPYC, Intel Xeon)."]}